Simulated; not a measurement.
{"defect": "a vacancy of O", "place": "5.1 Å into the amorphous Al₂O₃ from interface 1, orthorhombic Hf₀.₅Zr₀.₅O₂(100) under amorphous Al₂O₃", "stack": "orthorhombic Hf₀.₅Zr₀.₅O₂(100) on amorphous Al₂O₃", "series": ["the O vacancy in a stack of orthorhombic Hf₀.₅Zr₀.₅O₂(100) on amorphous Al₂O₃, by its depth at interface 1, orthorhombic Hf₀.₅Zr₀.₅O₂(100) under amorphous Al₂O₃"], "model": "The clean cell has 285 atoms and is 11.3 × 11.3 Å in the plane. It repeats 13 Å of orthorhombic Hf₀.₅Zr₀.₅O₂ and 11 Å of amorphous Al₂O₃, with no vacuum. The periodic stack has 13 Å of orthorhombic Hf₀.₅Zr₀.₅O₂(100), at its own lattice, and 11 Å of amorphous Al₂O₃, with two abrupt interfaces and no hydrogen. The crystal's longest axis is normal to the interfaces, so it is polarised along them, and not across them. The glass was melted and quenched between the crystal's faces, with springs to keep the crystal whole, on the learned potential NEP89, and then annealed on the learned potential PET-MAD, while a restraint kept the layers from polarising along the normal. This one was chosen from 8 that r²SCAN relaxed, by their energies, gaps, built-in fields and odd coordinations. It was made with Hf, of which Zr then replaced half, in an ordered pattern. r²SCAN aged it by keeping whichever of 322 local disturbances lowered it, and relaxed its atoms and its period. The disorder of so small a cell leaves a built-in field of about 0.3 V/nm in the orthorhombic Hf₀.₅Zr₀.₅O₂, in r²SCAN. It is one model of many possible local structures.", "method": "Plane-wave PAW DFT in our DFT code, with waves that fade out about a cutoff of 510 eV and end at 561, the one k-point (¼, ¼, ¼) and 0.01 eV of Gaussian smearing. The meta-GGA r²SCAN and the screened hybrid HSE06 each relaxed all the atoms, at a fixed lattice. The learned potential PET-MAD, which knows no charge, relaxed 48 starts near this site and proposed 14 forms. Rough neutral single points, and then the relaxed states' orbitals, suggested which charges could be stable with the Fermi level between about 0.3 and 6.0 eV on HSE06's scale below. No charge past ±4 was tried, nor past ±2 in a cell that differs from the clean one only by an O atom or an added H. r²SCAN relaxed the likeliest forms, and some that were built by rule, with the charge +2, +1 or 0. In each charge that it held, it also relaxed any new form among the lowest two that another learned potential found from those forms and 32 or more distortions. That search had two rounds, whose starts and forms are counted together, repeats included. The second had more and other distortions, and handed up to twice as many forms to r²SCAN. HSE06 relaxed the lowest of them and further starts, with the charge +2, +1 or 0. Each charge's lowest state was then solved again, in every functional, with a free spin and a search for lower electronic states. A charge counts only if it stays at the defect. Its periodic images are removed by this study's own solution of Komsa and Pasquarello's model, with a Gaussian charge and a fitted dipole between layers of calculated permittivity, lined up at the far atoms. As a check, HSE06 relaxed each state again in a cell of twice the area, without that search. A layer's band edges are calculated apart, in the same functional on a k-mesh, and lined up by the potential at its inner atoms. They are the bulk material's, and lack a thin layer's confinement, though a monolayer's are those of the lone sheet. A crystal's have r²SCAN's shift from spin–orbit coupling, which nothing else has, and a glass's lie in the tails of its bands. No energy has vibrations or temperature.", "known_errors": "Against 10 measured levels of dangling bonds at Si and SiC under SiO₂, HSE06 was 0.58 eV off on average (28% of the gap). That failed our check, as it did no better between like cases than predicting no change. On Si its +1/0 levels were on average 0.31 eV too low (28%), and its 0/−1 levels 0.13 eV too high (12%). On SiC those of a C adatom over a second-layer C, which may not be the measured centre, were 2.01 eV too high (62%). Against 46 measured levels of main-group defects in bulk crystals, placed in the middle of such stacks' channels, HSE06 gave a value for 43, and was 0.13 eV off on average (7% of the gap). That missed our marks, but beat predicting no change between like cases. Against 24 measured levels of transition metals placed likewise, HSE06 was 0.18 eV off on average (13% of the gap). That passed our check. Against 9 measured levels in insulators, which are less surely assigned, HSE06 gave a value for 7, and was 0.54 eV off on average (8% of the insulator's calculated gap), mostly too low. That missed our marks, but beat predicting no change between like cases. Against 36 measured valence offsets at insulators, HSE06 was 0.73 eV off on average (36% of their size), mostly too low. That missed our marks, but beat predicting no change between like cases. HSE06's isotropic hyperfine couplings were a median of 22% from 9 measured ones. That missed our marks, but beat predicting no change between like cases. A 4×4 k-mesh moved r²SCAN's formation energies of seven defects by up to 0.03 eV (about 1%) in a stack on Si that is 12 Å wide, and a Si vacancy's by 0.18 eV (about 5%) in one of 11 Å. The search for forms had one round unless the method says two, and it can miss a lower one, above all in a glass. After one round, a harder search put some charge over 0.1 eV lower in r²SCAN in 18 of 70 random defects, by 0.55 eV on average (19% of those formation energies) and up to 1.3. After two, a third round did so in 8 of 50 others, by 0.47 eV on average (23% of those formation energies) and up to 1.0. A state with fewer than two unpaired electrons had our DFT code's light search for lower electronic states, and its standard one lowered none of 180 such states. In 139 defects, VASP's r²SCAN levels on the same structures differed by 0.02 eV on average (0.8% of the first layer's HSE06 gap).", "notes": ["In r²SCAN charge +2 lies 0.79 eV lower, by its relaxation alone, once the defect has moved to a site nearby, which isn't counted here.", "No vacancy was annealed. An ionic glass can close up around an ionised one, so charge +2 may reach lower forms, which would raise its levels. In two bulk cells of amorphous IGZO, anneals gained 0.5 to 0.9 eV, though much of that may have been the glass's own ageing.", "In HSE06 the valence band of amorphous Al₂O₃ reaches into the gap of orthorhombic Hf₀.₅Zr₀.₅O₂, to 0.52 eV, so a level or a Fermi level under that lies in that band."], "conventions": "Edges, levels and orbitals count from each functional's own valence edge of orthorhombic Hf₀.₅Zr₀.₅O₂, where that layer comes nearest to the defect. A formation energy has the Fermi level there, and exchanges atoms with O₂ molecules. Atoms keep their numbers in the clean stack. The near atoms' places count from the defect's centre, with z across the layers. Each is at its periodic image nearest that, so a bond may cross the cell's edge. An IAO charge is an atom's charge in our DFT code's intrinsic atomic orbitals. A distortion includes any shift of whole layers against each other, which so small a cell can exaggerate.", "the_site_in_the_clean_stack_in_HSE06": {"atoms": [{"atom": "O243", "bonds_angstrom": ["Al 1.794", "Al 1.882", "Al 1.885"], "bond_angles_degrees": [89.6, 125.3, 140.7], "iao_charge": -0.9}], "distances_between_its_neighbours_angstrom": [2.59, 3.27, 3.55]}, "band_edges_eV": {"HSE06": {"orthorhombic Hf₀.₅Zr₀.₅O₂": {"valence": 0.0, "conduction": 5.57}, "amorphous Al₂O₃": {"valence": 0.52, "conduction": 5.96}}, "HISS": {"orthorhombic Hf₀.₅Zr₀.₅O₂": {"valence": 0.0, "conduction": 6.44}, "amorphous Al₂O₃": {"valence": 0.52, "conduction": 7.03}}, "TASK": {"orthorhombic Hf₀.₅Zr₀.₅O₂": {"valence": 0.0, "conduction": 5.2}, "amorphous Al₂O₃": {"valence": 0.62, "conduction": 6.74}}, "r²SCAN": {"orthorhombic Hf₀.₅Zr₀.₅O₂": {"valence": 0.0, "conduction": 4.45}, "amorphous Al₂O₃": {"valence": 0.61, "conduction": 4.98}}, "G₀W₀ from HSE06, in the bulk crystal, on HSE06's scale, with no like correction to the defect's levels": {"known_error": "G₀W₀'s edges aren't shown to be better than the hybrids'. It has no vertex terms or vibrations, its gap of Si is 1.41 eV, or 26% over the 1.12 measured at room temperature, and a start from r²SCAN made seven crystals' gaps 6 to 15% narrower.", "orthorhombic Hf₀.₅Zr₀.₅O₂": {"valence": -0.77, "conduction": 5.62}}}, "lowest held charges as the Fermi level rises through the gap of orthorhombic Hf₀.₅Zr₀.₅O₂": {"HSE06": ["+2", "0"], "HISS": ["+2", "0"], "TASK": ["+2", "0"], "r²SCAN": ["+2", "0"]}, "charge_transition_levels": [{"charges": "+2/+1", "eV": {"HSE06": 4.59, "HISS": 5.23, "TASK": 4.86, "r²SCAN": 3.86}, "against orthorhombic Hf₀.₅Zr₀.₅O₂": {"in the gap": ["HSE06", "HISS", "TASK", "r²SCAN"]}, "in_HSE06": {"both_charges_can_be_the_lowest": false, "mass_weighted_distortion_angstrom_root_u": 9.3, "note": "The two charges differ in their bonds, so the distortion and any relaxation energy include that rebonding, which may have a barrier.", "from the edges of orthorhombic Hf₀.₅Zr₀.₅O₂, eV": {"over_valence": 4.59, "under_conduction": 0.97}, "from the edges of amorphous Al₂O₃, eV": {"over_valence": 4.08, "under_conduction": 1.36}, "at the fixed atoms of charge +1": {"vertical_level_eV": 3.01, "relaxation_energy_eV": 1.59}, "eV in a cell of twice the area": 4.7}}, {"charges": "+2/0", "eV": {"HSE06": 4.45, "HISS": 5.23, "TASK": 4.12, "r²SCAN": 3.68}, "against orthorhombic Hf₀.₅Zr₀.₅O₂": {"in the gap": ["HSE06", "HISS", "TASK", "r²SCAN"]}, "in_HSE06": {"both_charges_can_be_the_lowest": true, "mass_weighted_distortion_angstrom_root_u": 9.9, "note": "The two charges differ in their bonds, so the distortion and any relaxation energy include that rebonding, which may have a barrier.", "from the edges of orthorhombic Hf₀.₅Zr₀.₅O₂, eV": {"over_valence": 4.45, "under_conduction": 1.12}, "from the edges of amorphous Al₂O₃, eV": {"over_valence": 3.93, "under_conduction": 1.51}, "eV in a cell of twice the area": 4.5}}, {"charges": "+1/0", "eV": {"HSE06": 4.3, "HISS": 5.22, "TASK": 3.37, "r²SCAN": 3.5}, "against orthorhombic Hf₀.₅Zr₀.₅O₂": {"in the gap": ["HSE06", "HISS", "TASK", "r²SCAN"]}, "in_HSE06": {"both_charges_can_be_the_lowest": false, "mass_weighted_distortion_angstrom_root_u": 7.6, "note": "The two charges differ in their bonds, so the distortion and any relaxation energy include that rebonding, which may have a barrier.", "from the edges of orthorhombic Hf₀.₅Zr₀.₅O₂, eV": {"over_valence": 4.3, "under_conduction": 1.27}, "from the edges of amorphous Al₂O₃, eV": {"over_valence": 3.78, "under_conduction": 1.66}, "at the fixed atoms of charge 0": {"vertical_level_eV": 2.55, "relaxation_energy_eV": 1.74}, "eV in a cell of twice the area": 4.3}}], "U = E(q+1) + E(q−1) − 2E(q), in eV, by q": {"+1": {"HSE06": -0.3, "HISS": -0.01, "TASK": -1.49, "r²SCAN": -0.36}}, "charge_states": [{"charge": "+2", "formation_energy_eV": {"HSE06": -2.26, "HISS": -3.32, "r²SCAN": -0.44}, "in_HSE06": {"net_spin_moment_mu_B": 0, "atoms": [{"atom": "Al185", "bonds_angstrom": {"O244": 1.692, "O234": 1.746, "O241": 1.795, "O226": 1.918}, "bond_angles_degrees": [92.7, 98.1, 109.5, 113.9, 119.6, 124.9], "iao_charge": 1.36, "iao_charge_in_the_clean_stack": 1.34}, {"atom": "Al201", "bonds_angstrom": {"O244": 1.689, "O150": 1.762, "O242": 1.798, "O250": 1.798}, "bond_angles_degrees": [95.3, 100.2, 104.5, 110.5, 121.6, 123.8], "iao_charge": 1.32, "iao_charge_in_the_clean_stack": 1.31}, {"atom": "Al152", "bonds_angstrom": {"O230": 1.817, "O231": 1.819, "O212": 1.874, "O228": 1.965, "O285": 2.022}, "iao_charge": 1.34, "iao_charge_in_the_clean_stack": 1.28}, {"atom": "Al187", "bonds_angstrom": {"O218": 1.746, "O205": 1.756, "O241": 1.765, "O219": 1.845}, "bond_angles_degrees": [86.6, 90.2, 110.7, 111.2, 120.6, 126.0], "iao_charge": 1.34, "iao_charge_in_the_clean_stack": 1.34}, {"atom": "O226", "bonds_angstrom": {"Al159": 1.851, "Al185": 1.918, "Al204": 2.033}, "bond_angles_degrees": [111.5, 113.7, 129.5], "iao_charge": -0.85, "iao_charge_in_the_clean_stack": -0.89}, {"atom": "Al204", "bonds_angstrom": {"O214": 1.829, "O257": 1.873, "O269": 1.916, "O205": 2.002, "O226": 2.033}, "iao_charge": 1.34, "iao_charge_in_the_clean_stack": 1.3}, {"atom": "O244", "bonds_angstrom": {"Al201": 1.689, "Al185": 1.692}, "bond_angles_degrees": [137.5], "iao_charge": -0.94, "iao_charge_in_the_clean_stack": -0.9}], "distances_across_the_defect_angstrom": {"Al185–Al201": 3.15, "Al201–Al152": 3.87, "Al185–Al152": 4.13}, "new_bonds_angstrom": {"Al185–O226": 1.92}, "broken_bonds_angstrom": {"Al187–O226": 2.38, "Al204–O244": 3.6}, "largest_move_of_a_host_atom_angstrom": {"within 5 Å": 1.52, "beyond": 0.14}, "included_correction_for_periodic_images_eV": 0.4, "near_atoms_angstrom": {"O244": [0.8, -0.24, 0.61], "Al201": [1.03, 1.37, 1.07], "Al152": [-2.02, -0.32, -0.62], "O230": [-1.24, -1.92, -0.27], "Al185": [1.69, -1.68, 0.62], "O150": [-0.48, 1.82, 1.86], "O242": [1.6, 2.07, -0.48], "O285": [-2.3, -0.31, 1.39], "Al151": [-1.17, -2.03, 1.66], "O228": [-1.46, -0.52, -2.49], "O212": [-2.49, 1.47, -0.92], "O234": [0.58, -2.64, 1.57], "O241": [2.22, -2.07, -1.05], "Al168": [-1.36, 0.54, 2.88], "Al197": [0.63, 2.89, -1.72], "O217": [-0.35, 1.92, -2.84], "Al172": [-0.19, 0.23, -3.52], "O250": [2.03, 1.46, 2.57], "O205": [3.76, 0.25, -0.28], "O231": [-3.79, -0.68, -0.82], "O226": [3.49, -1.68, 1.29], "Al187": [3.82, -1.33, -1.04], "Al204": [4.21, 0.18, 1.67], "O219": [3.77, -1.18, -2.88], "O257": [4.29, 2.05, 1.62], "O269": [4.11, -0.03, 3.57], "O214": [-5.27, 0.34, 1.58], "Al159": [3.92, -3.3, 2.07], "O218": [5.34, -2.16, -1.25]}}, "change of HSE06's formation energy in a cell of twice the area, eV": -0.11, "higher_forms_without_the_electronic_search": {"HSE06": [{"eV_higher": 0.09, "net_spin_moment_mu_B": 0, "new_bonds_angstrom": {"Al185–O226": 1.87, "Al201–O284": 2.26}}], "r²SCAN": [{"eV_higher": 0.13, "net_spin_moment_mu_B": 0, "new_bonds_angstrom": {"Al185–O226": 1.88}}, {"eV_higher": 0.59, "net_spin_moment_mu_B": 0, "new_bonds_angstrom": {"Al185–O208": 1.77, "Al185–O252": 1.79, "Al201–O284": 2.17}, "broken_bonds_angstrom": {"Al151–O285": 2.63, "Al156–O208": 3.1, "Al156–O252": 2.37, "Al168–O276": 2.77, "Al185–O241": 3.77}}, {"eV_higher": 1.25, "net_spin_moment_mu_B": 0, "new_bonds_angstrom": {"Al185–O226": 1.85, "Al185–O252": 1.84, "Al201–O284": 2.05}, "broken_bonds_angstrom": {"Al156–O252": 2.59, "Al185–O241": 3.3, "Al187–O226": 2.73, "Al196–O219": 2.46}}]}}, {"charge": "+1", "formation_energy_eV": {"HSE06": 2.33, "HISS": 1.91, "r²SCAN": 3.43}, "in_HSE06": {"net_spin_moment_mu_B": 1, "atoms": [{"atom": "Al185", "bonds_angstrom": {"O244": 1.685, "O234": 1.796, "O241": 1.803, "O230": 1.809}, "bond_angles_degrees": [92.0, 97.3, 104.1, 108.0, 128.3, 129.8], "iao_charge": 1.32, "iao_charge_in_the_clean_stack": 1.34}, {"atom": "Al201", "bonds_angstrom": {"O244": 1.677, "O150": 1.784, "O242": 1.813, "O250": 1.831}, "bond_angles_degrees": [89.2, 97.7, 102.7, 120.4, 121.4, 123.3], "iao_charge": 1.28, "iao_charge_in_the_clean_stack": 1.31}, {"atom": "Al152", "bonds_angstrom": {"O228": 1.856, "O212": 1.893, "O231": 1.915, "O230": 1.961}, "bond_angles_degrees": [81.3, 86.2, 96.6, 97.3, 105.1, 172.4], "iao_charge": 1.02, "iao_charge_in_the_clean_stack": 1.28}, {"atom": "Al151", "bonds_angstrom": {"O224": 1.716, "O208": 1.728, "O234": 1.804, "O285": 1.875}, "bond_angles_degrees": [83.6, 104.0, 104.8, 114.0, 122.0, 128.2], "iao_charge": 1.36, "iao_charge_in_the_clean_stack": 1.32}, {"atom": "O230", "bonds_angstrom": {"Al171": 1.769, "Al185": 1.809, "Al152": 1.961}, "bond_angles_degrees": [114.7, 114.9, 121.6], "iao_charge": -0.89, "iao_charge_in_the_clean_stack": -0.89}, {"atom": "O285", "bonds_angstrom": {"Al174": 1.807, "Al151": 1.875, "Al168": 1.922}, "bond_angles_degrees": [91.6, 107.2, 107.2], "iao_charge": -0.87, "iao_charge_in_the_clean_stack": -0.85}, {"atom": "Al204", "bonds_angstrom": {"O214": 1.855, "O226": 1.903, "O257": 1.922, "O205": 1.955, "O269": 1.961}, "iao_charge": 1.35, "iao_charge_in_the_clean_stack": 1.3}, {"atom": "O244", "bonds_angstrom": {"Al201": 1.677, "Al185": 1.685}, "bond_angles_degrees": [134.0], "iao_charge": -0.93, "iao_charge_in_the_clean_stack": -0.9}], "distances_across_the_defect_angstrom": {"Al185–Al201": 3.09, "Al185–Al152": 3.18, "Al201–Al152": 3.76}, "new_bonds_angstrom": {"Al185–O230": 1.81}, "broken_bonds_angstrom": {"Al151–O230": 2.81, "Al152–O285": 2.58, "Al204–O244": 2.83}, "largest_move_of_a_host_atom_angstrom": {"within 5 Å": 0.73, "beyond": 0.18}, "hirshfeld_spins": {"Al152": 0.38, "Al201": 0.07, "O230": 0.07, "Al185": 0.06}, "hyperfine_couplings_MHz": [{"atom": "Al152", "isotope": "Al-27", "isotropic": 793.8, "principal_values": [767.2, 768.2, 845.9]}, {"atom": "O230", "isotope": "O-17", "isotropic": -122.0, "principal_values": [-136.9, -114.8, -114.1]}, {"atom": "O212", "isotope": "O-17", "isotropic": -79.3, "principal_values": [-90.0, -74.1, -73.8]}, {"atom": "O244", "isotope": "O-17", "isotropic": -23.9, "principal_values": [-35.9, -17.9, -17.7]}], "localised_orbitals": [{"eV": 3.76, "spin": "up", "filling": 1.0, "share_on_the_near_atoms": 0.9, "largest_shares": {"Al152": 0.39, "O230": 0.08, "O212": 0.06}}], "included_correction_for_periodic_images_eV": 0.1, "near_atoms_angstrom": {"O244": [1.52, -0.32, 0.97], "Al185": [0.86, -1.65, 0.16], "Al152": [-1.75, -0.18, -0.89], "Al201": [1.07, 1.29, 1.13], "O230": [-0.76, -1.84, -0.62], "O242": [1.62, 2.0, -0.45], "O150": [-0.47, 1.73, 1.92], "O285": [-2.23, -0.5, 1.63], "O234": [0.34, -2.57, 1.61], "O212": [-2.52, 1.55, -1.03], "O228": [-1.52, -0.48, -2.71], "O241": [2.13, -2.09, -1.05], "Al151": [-1.3, -2.05, 2.12], "Al197": [0.63, 2.79, -1.69], "Al168": [-1.36, 0.53, 3.0], "O217": [-0.32, 1.92, -2.92], "Al172": [-0.16, 0.22, -3.6], "O250": [1.95, 1.63, 2.7], "Al171": [-0.86, -3.18, -1.78], "O231": [-3.6, -0.68, -0.81], "O205": [3.9, 0.24, -0.32], "O208": [-1.03, -1.18, 3.59], "O226": [3.99, -1.74, 1.18], "Al204": [4.24, 0.1, 1.6], "Al174": [-3.95, -0.72, 2.14], "O224": [-2.25, -3.48, 2.07], "O257": [4.27, 2.02, 1.65], "O269": [4.07, -0.02, 3.55], "O214": [-5.22, 0.34, 1.6]}}, "change of HSE06's formation energy in a cell of twice the area, eV": 0.0, "higher_forms_without_the_electronic_search": {"HSE06": [{"eV_higher": 0.22, "net_spin_moment_mu_B": 1, "new_bonds_angstrom": {"Al185–O226": 1.9}}], "r²SCAN": [{"eV_higher": 0.16, "net_spin_moment_mu_B": 1, "new_bonds_angstrom": {"Al185–O226": 1.91}}]}}, {"charge": "0", "formation_energy_eV": {"HSE06": 6.63, "HISS": 7.14, "r²SCAN": 6.93}, "in_HSE06": {"net_spin_moment_mu_B": 0, "atoms": [{"atom": "Al185", "bonds_angstrom": {"O234": 1.789, "O244": 1.796, "O241": 1.821}, "bond_angles_degrees": [104.1, 104.2, 115.4], "iao_charge": 0.93, "iao_charge_in_the_clean_stack": 1.34}, {"atom": "Al201", "bonds_angstrom": {"O244": 1.778, "O150": 1.819, "O242": 1.842, "O250": 1.898}, "bond_angles_degrees": [83.0, 85.3, 100.0, 116.8, 119.3, 140.1], "iao_charge": 1.09, "iao_charge_in_the_clean_stack": 1.31}, {"atom": "Al152", "bonds_angstrom": {"O230": 1.857, "O212": 1.899, "O231": 1.922, "O228": 1.983, "O285": 2.113}, "iao_charge": 1.15, "iao_charge_in_the_clean_stack": 1.28}], "distances_across_the_defect_angstrom": {"Al185–Al201": 2.52, "Al185–Al152": 3.24, "Al201–Al152": 3.68}, "largest_move_of_a_host_atom_angstrom": {"within 5 Å": 0.11, "beyond": 0.05}, "localised_orbitals": [{"eV": 3.18, "spin": "both", "filling": 1.0, "share_on_the_near_atoms": 0.92, "largest_shares": {"Al185": 0.28, "Al201": 0.14, "Al152": 0.13, "O230": 0.09}}], "included_correction_for_periodic_images_eV": 0.0, "near_atoms_angstrom": {"Al185": [1.1, -1.24, 0.31], "Al201": [1.06, 1.16, 1.1], "Al152": [-1.86, -0.29, -0.61], "O230": [-1.29, -2.03, -0.29], "O244": [2.22, -0.18, 1.23], "O150": [-0.49, 1.74, 1.86], "O242": [1.67, 1.96, -0.44], "O285": [-2.34, -0.35, 1.45], "O234": [0.53, -2.43, 1.52], "Al151": [-1.26, -2.01, 1.72], "O228": [-1.45, -0.55, -2.53], "O241": [2.13, -1.92, -1.02], "O212": [-2.51, 1.46, -0.93], "Al168": [-1.41, 0.54, 2.88], "Al197": [0.67, 2.78, -1.66], "O217": [-0.31, 1.89, -2.86], "Al172": [-0.17, 0.19, -3.51], "O250": [1.81, 1.76, 2.74], "O231": [-3.72, -0.71, -0.82]}}, "change of HSE06's formation energy in a cell of twice the area, eV": 0.0, "higher_forms_without_the_electronic_search": {"r²SCAN": [{"eV_higher": 0.32, "net_spin_moment_mu_B": 0, "new_bonds_angstrom": {"Al152–Al201": 2.79, "Al153–O255": 2.14, "Al183–O250": 2.01, "Al185–O226": 1.91}, "broken_bonds_angstrom": {"Al201–O250": 2.93}}]}}], "to_add_to_HSE06's_formation_energies_eV": {"with O from amorphous Al₂O₃ that is in equilibrium with the element Al": -5.0}, "agreement_of_the_functionals": {"formation_energies_of_one_sign": "3 of 3"}, "run_times": ["r²SCAN relaxation in our DFT code, 8 runs (284 to 285 atoms): 147 to 325 s each on 16 vCPUs (AMD EPYC, Intel Xeon).", "search of the defect's forms with the learned potential PET-MAD, 2 runs (284 atoms): 239 to 435 s each on 16 vCPUs (Intel Xeon).", "r²SCAN single point with a search for lower states in our DFT code (285 atoms): 318 s on 16 vCPUs (AMD EPYC).", "r²SCAN rough single points on the proposed forms in our DFT code, 4 runs (284 atoms): 103 to 285 s each on 16 vCPUs (AMD EPYC 9755).", "r²SCAN relaxation in our DFT code, 11 runs (284 to 285 atoms): 12 to 28 s each on one H100.", "relaxations with a learned potential, and not DFT, 6 runs (284 atoms): 10 to 20 s each on one shared H100.", "r²SCAN single point with a search for lower states in our DFT code, 3 runs (284 atoms): 16 to 26 s each on one H100.", "HSE06 relaxation in our DFT code (285 atoms): 685 s on 16 vCPUs (AMD EPYC).", "HSE06 single point with a search for lower states in our DFT code (285 atoms): 51 s on one H200.", "HSE06 relaxation in our DFT code, 9 runs (284 to 570 atoms): 18 to 105 s each on one H100.", "HSE06 single point with a search for lower states in our DFT code, 5 runs (284 atoms): 50 to 60 s each on one H100.", "HISS single point with a search for lower states in our DFT code, 3 runs (284 atoms): 62 to 73 s each on one H100.", "HISS single point with a search for lower states in our DFT code (285 atoms): 72 s on one H200.", "TASK single point with a search for lower states in our DFT code, 3 runs (284 atoms): 17 to 26 s each on one H100.", "TASK single point with a search for lower states in our DFT code (285 atoms): 287 s on 16 vCPUs (AMD EPYC)."]}